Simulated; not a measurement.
{"property": "adsorption energy", "adsorbate": "B2H6", "adsorbate_name": "diborane", "adsorbate_formula": "H6B2", "surface": "bare C54-TiSi₂(001)", "series": ["Adsorption of B2H6 on bare silicides and aluminides, changing the compound"], "definition": "The energy of the slab with one adsorbate, less those of the relaxed clean slab and the free adsorbate, so that a negative one means binding. It has no zero-point, thermal or spin–orbit term.", "method": "Plane-wave PAW DFT, with a dipole correction and Gaussian smearing of 0.2 eV, extrapolated to none. r²SCAN+rVV10 relaxed the slabs at a cutoff of 570 eV with a shifted 2×2 mesh, and their energies are single points with a Γ-centred 3×3 mesh. rev-vdW-DF2, vdW-DF2, optB88-vdW and RPBE each relaxed the lowest structure and its references again, with no search of its own (so a looser form may be lower in it) and with the slab scaled to its own lattice, at 510 eV (570 for vdW-DF2 and optB88-vdW). The free adsorbate is in a box, at Γ with 0.01 eV of smearing. The DFT code's cutoffs are the middle of a smooth edge, and its single points have its search for lower electronic states. The slab's runs have no spin.", "slab": "The slab was cut from the bulk crystal, with 4 atomic layers. The lowest 2 are held at the bulk's places. Its cell has 32 Ti and 64 Si, and one adsorbate on one side, which is 0.64 per nm².", "search": "The learned potential PET-MAD with D3 and another learned potential proposed poses from 240 starts and 48 further moves. DFT took a few steps in 12 trials, and went on to relax 6. The search was for the whole molecule, and didn't look for its reactions, whose products may lie much lower. Starts were put in contact, so a barrier may lie between the gas and a structure here.", "known_errors": "This sort of face wasn't checked against measurements. On others r²SCAN+rVV10 mostly bound small adsorbates too strongly, with mean errors of 23% for atoms, radicals and CO on bare metals, 31% for other molecules there and 41% on bare conducting compounds. Against the RPA on its own structures, on Cu, Ru, Mo and TiN, r²SCAN+rVV10 bound molecules more strongly by 0.42 eV on average (44%, in 38 cases), and atoms and radicals by 0.45 eV (12%, in 17). rev-vdW-DF2 did so by 21% and 13%. In 70 random cases, two searches that were at least as thorough as this one differed by over 0.05 eV in five (by up to 1.2 eV, or about 50%), and in a sixth only one of them found a minimum with the molecule whole. So a lower structure is missed in a few per cent or more. In 25 cases, 1.3 to 2 times the area moved the energy by 0.02 eV on average (1%), and 0.19 at most. On ten metallic faces two more held layers moved CO's and O's energies by 0.06 eV on average (2%), and by 0.13 at most.", "notes": ["This four-layer slab takes a slight (2×1) distortion, which is calculated and not a measured one.", "The energies here count from a higher, metastable form."], "adsorption_energy_eV": {"r²SCAN+rVV10": -0.66, "rev-vdW-DF2": -0.66, "vdW-DF2": null, "optB88-vdW": -0.67, "RPBE": -0.13}, "why_null": {"vdW-DF2": "The slab doesn't keep its form in that functional, where atoms of the clean one moved by up to 1.0 Å."}, "agreement": "The 4 functionals agree on the sign. They span 0.54 eV, or 82% of r²SCAN+rVV10's value.", "lower_product_from_another_start": {"about": "So in r²SCAN+rVV10 the whole adsorbate is at best metastable. The barrier to this wasn't calculated and may be high, and other products may lie lower.", "binding": "1 of its B is bonded to 1 Ti of the surface; 1 of its B is bonded to 1 Si and 1 Ti of the surface; 3 of its H are each bonded to 1 Ti of the surface. It has rearranged. Within the adsorbate 1 B–H bond opened.", "energy_from_the_same_zero_eV": {"r²SCAN+rVV10": -1.41, "rev-vdW-DF2": -1.38, "vdW-DF2": null, "optB88-vdW": -1.34, "RPBE": -0.62}, "why_null": {"vdW-DF2": "The slab doesn't keep its form in that functional, where atoms of the clean one moved by up to 1.0 Å."}}, "in_r²SCAN+rVV10": {"geometry": {"about": "A bond here is a distance within 0.4 Å of the sum of two covalent radii, or 0.3 Å with H.", "binding": "1 of its B is bonded to 1 Ti of the surface; 2 of its H are each bonded to 1 Ti of the surface.", "bonds_to_the_surface": {"adsorbate B (which had bonds to 4 H) to surface Ti": {"ang": [2.37], "bond_index_ICOBI": [0.26]}, "adsorbate H (which had bonds to 1 B) to surface Ti": {"ang": [2.07, 2.08], "bond_index_ICOBI": [0.09, 0.08]}}, "height_of_its_lowest_B_over_the_outermost_Si_and_Ti_ang": 2.39, "its_most_changed_bonds_free_and_adsorbed_ang": {"B–H": [[1.188, 1.211], [1.188, 1.21], [1.313, 1.33], [1.313, 1.319]]}, "largest_move_in_the_slab_but_for_H_ang": {"Si": 0.37}, "shortest_distance_to_its_periodic_images_ang": 10.49}, "parts_of_the_energy_eV": {"straining_the_slab": 0.13, "straining_the_adsorbate": 0.03, "joining_the_two_in_those_shapes": -0.82}, "rVV10's_term_within_the_whole_eV": -0.2, "bader_charges_e": {"net_on_the_adsorbate's_atoms": -0.19, "at_its_closest_bonds_before_and_after": {"adsorbate B (which had bonds to 4 H)": [1.89, 1.77], "adsorbate H (which had bonds to 1 B)": [-0.61, -0.64], "surface Ti": [1.23, 1.28]}}, "dipole_of_the_free_adsorbate_debye": 0.0, "work_function_clean_and_covered_eV": [3.84, 3.75], "d_band_centre_of_the_clean_site_from_the_fermi_level_eV": {"Ti": 0.97}, "other_relaxed_structures": [{"binding": "1 of its H is bonded to 1 Ti of the surface.", "closest_bonds": ["adsorbate H (which had bonds to 1 B) to surface Ti, 2.00 Å"], "energy_from_the_same_zero_eV": -0.6}], "structure": {"about": "In Å, from the slab's nearest atom, with z along the outward normal.", "cell_ang": [[12.547, 0.0, 0.0], [-1.763, 12.492, 0.0], [0.0, 0.0, 27.0]], "adsorbate": ["B 0.13 -0.71 4.04", "H -0.87 -1.03 4.59", "H 0.25 -1.44 2.95", "H 1.19 -0.68 4.58", "B 0.05 -0.28 2.36", "H 1.04 0.13 1.79", "H -0.07 0.45 3.46", "H -1.02 -0.23 1.80"], "nearest_atoms_of_the_slab": ["Ti 0.00 0.00 0.00", "Si -2.77 0.70 -0.09", "Si 2.95 -0.71 -0.09", "Si 1.72 2.18 -0.09", "Si -1.68 -2.41 -0.07", "Si 0.87 -2.51 0.02", "Si -0.89 2.68 0.06", "Ti -4.36 -1.67 -0.06", "Ti -2.20 -0.84 -2.07", "Ti 2.30 0.72 -2.11"]}}, "as_the_other_functionals_relaxed_it": {"rev-vdW-DF2": {"lattice_longer_by_percent": 0.6, "bond_from_its_B_to_Ti_ang": 2.37}, "optB88-vdW": {"lattice_longer_by_percent": 1.0, "binding": "1 of its B is bonded to 1 Ti of the surface; 2 of its H are each bonded to 1 Ti of the surface. Within the slab 1 Si–Si bond opened.", "bond_from_its_B_to_Ti_ang": 2.4}, "RPBE": {"lattice_longer_by_percent": 1.3, "bond_from_its_B_to_Ti_ang": 2.46}}, "orbital_levels_from_the_vacuum_eV": {"about": "An empty level within 1.2 eV of the vacuum is left out.", "r²SCAN+rVV10": {"free_adsorbate": {"highest_filled": -8.14, "lowest_empty": -1.6}}}, "runs_below": "They are those on the slab with its adsorbate, and any that ran out of memory. The references' had like inputs, and are left out with their warnings. The first steps were stopped after six on purpose, which the DFT code can call a failure.", "run_times": ["relaxations with a learned potential, and not DFT (104 atoms): 30 s on one shared H100.", "search for poses with the learned potential PET-MAD-S 1.6.0 and D3 (104 atoms): 848 s on 16 vCPUs (Intel Xeon).", "r²SCAN+rVV10 first steps from several poses in the DFT code, 4 runs (104 atoms): 482 to 1,154 s each on 8 vCPUs (AMD EPYC).", "r²SCAN+rVV10 relaxation, 6 runs (104 atoms): 101 to 310 s each on 8 vCPUs (AMD EPYC).", "r²SCAN+rVV10 single point, 5 runs (104 atoms): 273 to 537 s each on 16 vCPUs (AMD EPYC, Intel Xeon).", "rev-vdW-DF2 relaxation, 2 runs (104 atoms): 360 to 741 s each on 8 vCPUs (Intel Xeon).", "rev-vdW-DF2 single point, 2 runs (104 atoms): 69 to 78 s each on 16 vCPUs (AMD EPYC).", "vdW-DF2 relaxation, 2 runs (104 atoms): 707 to 740 s each on 8 vCPUs (AMD EPYC).", "vdW-DF2 single point, 2 runs (104 atoms): 92 to 99 s each on 16 vCPUs (AMD EPYC).", "optB88-vdW relaxation, 2 runs (104 atoms): 255 to 651 s each on 8 vCPUs (AMD EPYC).", "optB88-vdW single point, 2 runs (104 atoms): 99 to 143 s each on 16 vCPUs (AMD EPYC).", "RPBE relaxation, 2 runs (104 atoms): 147 to 347 s each on 8 vCPUs (AMD EPYC).", "RPBE single point, 2 runs (104 atoms): 57 to 75 s each on 16 vCPUs (AMD EPYC)."]}